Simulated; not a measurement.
{"formula": "MgNiGe2O6", "space_group": "C2/c", "property": "magnetic ground state among collinear orders", "method": {"name": "r²SCAN+U (U = 2.4 eV on Ni)", "program": "dft", "known_error": "On oxides and halides with a U in our tests, it told rightly whether a magnet has a net moment or is an antiferromagnet in 158 of 184, missed measured ordered moments by 0.3 μB on average, and gave an order to 10 of 11 that really have none. Its competing phases and elements may have used one too. Put on one zero, their energies agreed within 0.13 meV per atom in nine of ten, but about one magnetic run in fifty ended in another state."}, "notes": ["The moments are spins alone, and a site's is that within a sphere whose radius is about 0.4 of its atom's shortest bond.", "A label such as O1 counts that element's sites, in the structure's order.", "In our tests on oxides of divalent Mn or Ni, the gap in r²SCAN with a U was mostly too narrow, by up to 1.8 eV."], "caution": "Some of these results are doubtful; see the notes after them.", "structure": {"cell": {"a": 9.601, "b": 8.891, "c": 5.153, "beta": 100.7}, "sites": [["Mg", "4e", 0, 0.2328, 0.25], ["Ni", "4e", 0, 0.5913, 0.25], ["Ge", "8f", 0.199, 0.0947, 0.7936], ["O", "8f", 0.1162, 0.4095, 0.1306], ["O", "8f", 0.1173, 0.2439, 0.6186], ["O", "8f", 0.1383, 0.0704, 0.1017]], "relaxed_in": "r²SCAN+U (U = 2.4 eV on Ni)", "starting_structure": "a calculated one from the Materials Project"}, "values": {"magnetic_order": "antiferromagnetic", "kind_of_order_is_decided_in_this_method": true, "net_moment_μB_per_formula_unit": 0.0, "site_moments_μB": {"Ni": [1.71, -1.71], "O1": [0.06, -0.06], "O2": [0.03, -0.03]}, "list_of_orders": [{"order": "the ground state's order (spins opposed in none of the Ni–Ni pairs at 3.05 Å, all at 5.75 Å and all at 6.54 Å)", "energy_meV_per_magnetic_atom": -2.3}, {"order": "spins opposed in none of the Ni–Ni pairs at 3.05 Å, half at 5.75 Å and half at 6.54 Å", "energy_meV_per_magnetic_atom": -1.2}, {"order": "spins opposed in half of the Ni–Ni pairs at 3.05 Å, all at 5.75 Å and half at 6.54 Å", "energy_meV_per_magnetic_atom": -0.9}, {"order": "parallel spins", "energy_meV_per_magnetic_atom": 0}, {"order": "spins opposed in all of the Ni–Ni pairs at 3.05 Å, all at 5.75 Å and none at 6.54 Å", "energy_meV_per_magnetic_atom": 0.5}]}, "ground_state": {"method": "r²SCAN+U", "program": "dft", "energy_above_hull_meV_per_atom": 13}, "notes_on_the_results": {"notes": ["By their coarse meshes of k-points, the list's energies can be several meV off.", "Spins are parallel out to 5.15 Å, and opposed in all of the Ni–Ni pairs at 5.75 Å and in all at 6.50 Å. The spins form alternating (100) layers, 4.7 Å apart.", "This is the lowest state found from 11 collinear starts. The list's distances and energies, per Ni, are from rougher runs with fewer k-points, on the structure relaxed from parallel spins. With the full k-points, and relaxed only where that promised a gain, this state lies 2.3 meV per Ni below parallel spins. Relaxing this order promised next to no gain, so its structure is the one to which the parallel start relaxed. The list leaves out further states, from +0.3 up."]}}